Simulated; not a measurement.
{"formula": "Cs3PuO4(OH)2·3H2O", "space_group": "C2/c", "property": "lattice thermal conductivity", "of": {"temperature_K": 300}, "method": {"name": "the phonons' Boltzmann equation with three-phonon, four-phonon and isotope scattering but none by spins, and wave-like tunnelling between branches, on forces from r²SCAN", "program": "The DFT code, phono3py 4.13 and FourPhonon 1.3, with our own scripts for the force constants", "known_error": "In our tests near 300 K, some in PBEsol, crystals that were too anharmonic for this method or had imaginary modes came out at 0.3 to 4 times the measured value."}, "notes": ["The forces are those of the ferromagnetic state that was calculated, at 0 K. Heat that the spins carry is left out, and so is their scattering of phonons. That scattering would lower the lattice's part, above all where the spins are disordered. In our test at 300 K, MnF₂, MnO and MnTe, and NiO and Fe₂O₃ with a U, came out at 0.7 to 1.4 times their measured conductivities, but Cr₂O₃ at 3.4 times.", "An element's sites are numbered in the order in which the structure lists them.", "Pu is taken as one isotope, and the defects that radioactive decay leaves in a real crystal, which lower its conductivity, are left out.", "Wavevectors q are in the reciprocal axes of the conventional cell.", "The vibrations are calculated without spin–orbit coupling, which can shift them with such heavy atoms.", "We haven't tested the vibrations of any compound of Np, Pu, Am or Cm against measurement.", "The remaining notes are on the crystal's structure and ground state.", "A partly filled 5f shell has several states in r²SCAN, and a calculation can end in one that is up to 0.1 eV per atom above the lowest, with another gap and another ranking of the magnetic orders.", "r²SCAN puts the filled 5f levels of plutonium too high and the empty ones too low, so the real gap may be much wider than r²SCAN's, as it was by 1.5 to 2 eV in our tests of three dioxides.", "With spin–orbit coupling a gap in r²SCAN is usually too narrow, so it needn't be nearer the real one than the gap without.", "r²SCAN can choose the wrong magnetic order, or give one to a crystal that really has none."], "caution": "Some of these results are doubtful; see the notes after them.", "values": {"conductivity_W_per_m_K": null}, "structure": {"cell": {"a": 12.56, "b": 11.458, "c": 8.013, "beta": 92}, "sites": [["Cs", "4e", 0, 0.0645, 0.25], ["Cs", "8f", 0.1987, 0.4093, 0.4528], ["Pu", "4c", 0.25, 0.25, 0], ["O", "4e", 0, 0.5204, 0.25], ["O", "8f", 0.0714, 0.1832, 0.5829], ["O", "8f", 0.0782, 0.3424, -0.0067], ["O", "8f", 0.1869, 0.1237, 0.8844], ["O", "8f", 0.2223, 0.1805, 0.2032], ["H", "8f", 0.0137, 0.2419, 0.5644], ["H", "8f", 0.0304, 0.4263, 0.8382], ["H", "8f", 0.0594, 0.3843, 0.0929], ["H", "8f", 0.0971, 0.1875, 0.6986]], "relaxed_in": "r²SCAN", "starting_structure": "a measured one from the Crystallography Open Database"}, "ground_state": {"method": "r²SCAN", "program": "dft", "energy_above_hull_meV_per_atom": 0, "magnetic_order": "ferromagnetic", "kind_of_order_is_decided_in_this_method": false}, "notes_on_the_results": {"notes": ["The conductivity isn't settled, since the calculation gives its phonons a mean width of 13.9% of their frequencies, which is too wide for the method, whose limit is 8%. That width may be the method's error, since the crystal has stiff bonds, with phonons up to 3716 cm⁻¹, and where such bonds swing, as in a molecular ion, this method can overstate four-phonon scattering. Without four-phonon scattering, whose calculated rates are unsure once they are so high, the mean width would be 5.0%. The fitted force constants give no imaginary phonon.", "The solution itself came to 0.98 W/(m K), as a mean over directions. That and the figures below may be far off, and count as no values. In our tests, crystals that were too anharmonic mostly came out at 0.4 to 0.9 times their measured conductivities, but CuI at 4 times. The force constants were fitted to the forces in 70 randomly displaced supercells, with Born charges found by perturbation theory with PBEsol+U, on the crystal as relaxed in that, with a U of 4 eV on Pu.", "By direction, the solution came to 0.77 W/(m K) along a, 0.77 along b and 1.38 along c, and its principal values are 0.73, 0.77 and 1.43. The lowest lies 14° from a.", "The heat capacity is 1.88 MJ/(m³ K). In displacements as large as classical thermal motion's, the cubic forces are 19% of the harmonic ones. The strongest bonds set that figure, which says little of a loosely held atom. Over all the modes, most of which carry little heat, the phonons' widths are on average 13.9% of their frequencies, and would be 5.0% without four-phonon scattering. Four-phonon collisions make 23% of the scattering of those that carry the heat.", "Half of the heat is carried by phonons below 27 cm⁻¹, and nine tenths below 68, in a spectrum that reaches 3716 and whose widest gap runs from 1733 to 2986. Half is carried by free paths of over 8.3 nm, in modes that hold 0.65% of the heat capacity. Half is carried by phonons that are faster than 1.4 km/s, and half by those that live longer than 5.9 ps. These medians follow whichever modes still carry the heat, so more scattering can raise them.", "By frequency, in steps of 20 cm⁻¹ from zero, the shares of the heat are 23, 55, 9, 5, 2, 1 and 1%, with 5% above 140. By branch, counted from the lowest at each wavevector, the first 6 carry 21, 27, 27, 3, 2 and 1%, and the other 120 together 19%.", "These are the 8 modes with the largest shares of the heat on this mesh of 90 wavevectors, each with its number of equivalent wavevectors, its frequency, speed and lifetime, and their joint share: branch 3 at q = (1/3, 0, 0), ×2, 27 cm⁻¹, 2.7 km/s, 12 ps, 8.1%; branch 3 at q = (0, 0, 1/5), ×2, 26 cm⁻¹, 3.1 km/s, 7.0 ps, 5.9%; branch 3 at q = (0, 1/3, 0), ×2, 27 cm⁻¹, 2.5 km/s, 6.9 ps, 4.9%; branch 2 at q = (1/3, 0, 0), ×2, 14 cm⁻¹, 1.7 km/s, 12 ps, 3.5%; branch 2 at q = (0, 0, 1/5), ×2, 12 cm⁻¹, 1.4 km/s, 17 ps, 3.0%; branch 2 at q = (0, 1/3, 1/5), ×4, 22 cm⁻¹, 1.6 km/s, 6.6 ps, 3.0%; branch 2 at q = (1/3, 1/3, 0), ×4, 21 cm⁻¹, 1.5 km/s, 7.0 ps, 2.8%; branch 2 at q = (0, 1/3, 0), ×2, 16 cm⁻¹, 1.6 km/s, 9.3 ps, 2.7%. The modes nearest Γ also stand for the longer waves that the mesh misses, so their shares, and those of the lowest frequencies, depend on the mesh. The four-phonon rates are sampled at random, so the lifetime and share of a mode that is scattered mostly that way can be far off.", "It would be 11% higher without four-phonon scattering, the same with one isotope of each element, and the same by relaxation times, which treat every collision as resisting the flow. Tunnelling between modes gives 69% of it, or 0.68 W/(m K), which is left out of the shares of the heat above. Our own correction for the longest sound waves, which phono3py's mesh samples poorly, gives 7% of the conductivity. In grains of 100 nm, whose walls scatter every phonon, it is 0.94 W/(m K), or 96% as much. That includes 0.68 W/(m K) of tunnelling, which was calculated again with the walls' scattering added to the modes' widths. Of the heat in those grains, tunnelling aside, half is carried below 27 cm⁻¹ and nine tenths below 73, and the lowest three branches carry 72%. With tunnelling, the conductivity within such a grain is 0.73 W/(m K) along a, 0.74 along b and 1.34 along c. Tunnelling isn't calculated again for the mean values without four-phonon scattering and with one isotope of each element, but is held at 0.68 W/(m K).", "By the fitted force constants, the lowest optical mode at Γ is 40 cm⁻¹, with 47% of its kinetic energy on Pu, 37% on Cs (33% on Cs2) and 16% on O; and the lowest mode of the waves that double the cell, at q = (1/2, 1/2, 0), is 25 cm⁻¹, with 58% of its kinetic energy on Cs (29% on Cs2 and 29% on Cs1), 27% on Pu and 14% on O. Under 40 cm⁻¹ the fit can be off by tens of cm⁻¹, and can hide a weak instability. A mode can be low because its atoms are heavy, so these shares needn't show which atom is held most loosely.", "At 300 K its phonons are strongly damped. Heat then also shifts their frequencies, which is left out, and can change the value by a third or more. The widths and the four-phonon share may be too high, and the conductivity too low, since the crystal has stiff bonds, with phonons up to 3716 cm⁻¹, and where such bonds swing, as in a molecular ion, this method can overstate four-phonon scattering. Hydrogen's zero-point motion is large, and its effect on the force constants is left out. In our test, r²SCAN gave LiH 1.5 times its measured conductivity, and NaH 3 times a pressed pellet's.", "A separate calculation of its harmonic spectrum, by frozen waves, found no imaginary mode at its own wavevectors.", "The remaining notes are on the crystal's structure and ground state.", "The ground state's moments on plutonium are the spins alone, without the orbital moments that spin–orbit coupling brings. The real moments on plutonium, and their order, may be quite different, or they may vanish.", "The magnetic order is undecided, since the lowest states are too close to rank with confidence."]}, "run_times": {"this_property": ["Drawing of randomly displaced supercells: 5 s on 4 vCPUs (AMD EPYC).", "r²SCAN single point, 74 runs (spin-polarised): from 88 s (126 atoms, 2 k-points) to 18 min (210 atoms, 4 k-points) on 16 vCPUs, summing to 7.3 h.", "PBEsol+U single point, 2 runs (42 atoms, 16 k-points, spin-polarised): 80 to 86 s each on 4 vCPUs.", "PBEsol+U single point (42 atoms, 80 k-points, spin-polarised): 69 s on 16 vCPUs (AMD EPYC).", "PBEsol+U search for the lowest filling of the orbitals (42 atoms, 9 k-points, spin-polarised, light settings): 33 s on 4 vCPUs (AMD EPYC).", "PBEsol+U relaxation (42 atoms, 16 k-points, spin-polarised, 10 steps): 3.5 min on 16 vCPUs (AMD EPYC).", "PBEsol+U single point with band energies, 2 runs (42 atoms, 80 k-points, spin-polarised): 62 s (bands at 27 k-points) and 72 s (bands at 51 k-points) on 16 vCPUs (AMD EPYC).", "PBEsol+U DFPT permittivity and Born charges with their ground state (42 atoms, 30 k-points, 60-point k-mesh for the field's response in a reduced basis, spin-polarised): 8.1 min on 16 vCPUs (AMD EPYC).", "phono3py and FourPhonon, phonon Boltzmann transport with three-phonon scattering and randomly sampled four-phonon processes, after a fit of force constants to given forces (42 atoms, 90 three-phonon q-points): 15 min on 16 vCPUs (Intel Xeon).", "Together these used 124 vCPU-hours."]}}